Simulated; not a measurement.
{"material": "amorphous Al₅₄B₂₅Si₁₆Sr₅ oxide", "nominal_atomic_percent": {"Al": 21.14, "B": 9.78, "O": 60.86, "Si": 6.26, "Sr": 1.96}, "how_its_cells_were_made": "The learned potential PET-MAD-S 1.6 cooled 6 melts of about 100 atoms (starting temperature 3200 to 4100 K) at 88 to 110 K/ps, with its pressure corrected to DFT's, to 45% of their starting temperature, and then to 300 K in a few ps. VASP, in r²SCAN+rVV10 without spin, then relaxed each glass's atoms and volume at 0 K. Springs kept the hot anions from pairing. So fast a quench leaves more disorder than a real glass has, and the composition may really crystallise or unmix.", "cell": "Number 3 of 6. One cell's values scatter about the glass's.", "atoms_in_the_cell": {"Al": 21, "B": 9, "O": 61, "Si": 7, "Sr": 2}, "structure": {"method": "A learned potential's quench, last relaxed in r²SCAN+rVV10 by our DFT code.", "cubic_cell_side_angstrom": 10.681, "positions_angstrom": {"Al": [[9.32, 0.33, 9.06], [9.0, 6.11, 7.33], [2.74, 8.92, 8.87], [9.07, 8.94, 0.16], [6.93, 10.27, 0.78], [6.77, 10.67, 7.41], [1.75, 6.11, 3.61], [6.04, 2.19, 5.85], [7.2, 3.65, 3.99], [3.96, 3.51, 0.77], [8.04, 3.07, 7.68], [6.37, 5.26, 1.94], [0.74, 7.36, 9.76], [1.69, 0.73, 8.33], [5.43, 1.37, 2.66], [8.25, 2.29, 1.88], [9.27, 5.99, 10.46], [1.38, 10.24, 0.13], [10.34, 2.84, 10.01], [2.22, 3.28, 9.13], [2.21, 6.2, 7.26]], "B": [[0.08, 4.44, 7.53], [7.13, 7.06, 0.57], [9.39, 1.45, 4.27], [2.88, 10.19, 6.02], [5.22, 9.29, 9.58], [8.35, 8.91, 3.09], [1.75, 3.33, 4.03], [4.21, 4.53, 8.76], [6.66, 5.17, 8.48]], "O": [[8.1, 10.46, 10.2], [9.86, 6.46, 8.84], [10.27, 4.5, 0.24], [6.24, 7.12, 1.58], [1.69, 7.6, 8.21], [7.6, 7.98, 10.39], [1.1, 5.74, 2.07], [5.27, 5.33, 8.5], [4.08, 3.43, 9.59], [1.86, 8.53, 10.58], [4.27, 2.13, 1.68], [10.23, 0.75, 3.46], [1.09, 1.8, 9.73], [2.73, 9.23, 5.07], [1.69, 5.98, 10.25], [8.24, 9.36, 1.79], [7.46, 9.27, 4.06], [2.47, 10.01, 7.31], [9.24, 1.11, 5.58], [3.38, 6.8, 6.08], [2.14, 3.71, 0.42], [0.79, 5.3, 6.79], [6.85, 1.73, 7.41], [5.42, 9.63, 0.22], [2.59, 10.57, 9.58], [1.85, 2.53, 5.15], [6.14, 0.02, 5.74], [4.48, 3.01, 6.16], [1.08, 2.82, 2.92], [5.19, 10.4, 3.23], [9.09, 2.11, 8.98], [2.49, 2.16, 7.65], [7.69, 5.76, 0.48], [7.28, 6.13, 7.74], [7.26, 4.06, 8.91], [9.4, 4.3, 7.22], [9.89, 2.05, 1.15], [5.78, 9.92, 8.53], [7.34, 3.72, 2.06], [4.76, 4.97, 1.21], [0.75, 7.07, 4.64], [1.32, 0.4, 1.61], [10.09, 7.47, 0.36], [6.49, 5.25, 3.73], [6.02, 2.26, 4.06], [10.31, 9.3, 5.63], [0.06, 0.39, 7.65], [3.2, 7.16, 3.47], [5.16, 8.31, 4.91], [8.68, 2.46, 3.68], [6.97, 1.1, 1.69], [0.54, 3.82, 8.65], [3.46, 0.69, 5.67], [7.23, 3.6, 5.86], [8.51, 10.2, 7.52], [2.28, 4.55, 4.11], [3.0, 4.82, 8.17], [10.42, 9.96, 10.07], [9.07, 7.02, 5.88], [4.3, 8.29, 9.31], [9.41, 8.14, 3.44]], "Si": [[1.16, 4.99, 0.69], [3.56, 7.88, 4.86], [5.94, 9.7, 4.45], [10.06, 7.82, 4.91], [3.1, 2.21, 6.13], [0.39, 1.5, 2.26], [9.76, 10.52, 6.47]], "Sr": [[3.86, 7.39, 1.0], [5.71, 5.8, 5.84]]}}, "density": {"method": "The volume that VASP's r²SCAN+rVV10 gave after the learned potential's quench.", "known_error": "It was 4% from the measured density (root mean square) in 45 oxide glasses and dense films.", "g_per_cm3": 2.74}, "thermal_conductivity": {"method": "Calculated by the harmonic theory of Allen and Feldman, in r²SCAN+rVV10 without spin, by our plane-wave PAW DFT code. That relaxed the cell's atoms again at its volume, to 0.003 eV/Å, and found its force constants by perturbation theory, at 500 eV and Γ. They were interpolated to 4×4×4 wavevectors, with the long-ranged forces of the Born charges. A mode's diffusivity sums its couplings to the others by the heat flux, and we gave that sum's delta function a Gaussian's standard deviation of 1.6 meV, which is four spacings of the lower half of the modes. The modes have Bose–Einstein statistics, and the structure is frozen at every temperature. Anharmonicity, the long free paths of sound waves, any electrons' heat and a film's interfaces are left out.", "known_error": "It usually reads low, and it failed its check on films. For about 55 bulk oxide glasses at room temperature, it gave a median 0.8 of the measured value, and 0.65 to 1.1 for eight in ten. About a quarter of those were measured as diffusivities, which we multiplied by our own heat capacities. For 19 oxide and nitride films the median was 0.8 too, but that range was 0.5 to 1.6, and it predicted the changes between one laboratory's films no better than assuming none. In–Zn and In–Ga–Zn oxides read 0.45 to 0.75, and no oxide of Hf or Zr could be checked. Other temperatures are nearly unchecked, and the cold values can be much lower still, as Si₃N₄'s was at 100 K.", "at_300_k_w_per_m_k": 0.905, "along_x_y_and_z_at_300_k_w_per_m_k": [0.856, 0.904, 0.956], "by_temperature_w_per_m_k": {"100 K": 0.411, "150 K": 0.595, "200 K": 0.731, "250 K": 0.831, "300 K": 0.905, "400 K": 1.0, "500 K": 1.06, "600 K": 1.1}}, "dielectric_response": {"method": "Perturbation theory in r²SCAN+rVV10 by our DFT code, on a shifted 2×2×2 mesh, with the ions' part from the harmonic modes at Γ. One soft mode can dominate that part in a cell.", "known_error": "These weren't themselves checked against measurements. In 356 oxide cells both constants were a median 2% above those of a method in VASP, whose static constant erred by about 25% against measured oxides. That one was 1.6 to 1.8 times too high for five of nine films with much La or Zr, and only 0.4 to 0.6 of the four highest measured constants, those of Nb₂O₅, SrTa₂O₆, LaLuO₃ and a bismuth borate.", "electronic_dielectric_constant": 2.5, "static_dielectric_constant": 7.64, "mean_born_charges_e": {"Al": 2.71, "B": 2.13, "O": -1.7, "Si": 3.2, "Sr": 2.45}}, "run_times": ["r²SCAN+rVV10 relaxation, perturbation theory with a field and Allen–Feldman sums in our DFT code (100 atoms): 335 s on 16 vCPUs (AMD EPYC)."]}